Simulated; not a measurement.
{"formula": "Zr3N4", "space_group": "I-43d", "property": "the gap's shift by zero-point motion and by warming, and its slope", "method": {"name": "the gap with temperature, starting from the crystal as relaxed in r²SCAN", "program": "VASP 6.6.1; our DFT code; the learned potential PET-OMAD; the learned potential PET-MAD", "settings": {"functional": "r2SCAN"}, "run_in": "r²SCAN", "by_quantity": ["band gap: r²SCAN's gap plus its shift to 300 K, by r²SCAN's harmonic phonons, and in part a learned potential's expansion of a structure that it relaxed and DFT didn't", "slope of the gap with temperature, zero-point shift of the gap: r²SCAN's harmonic phonons, and in part a learned potential's expansion of a structure that it relaxed and DFT didn't"], "in_general": "Second-order perturbation theory (Allen, Heine and Cardona, non-adiabatic) shifts the ground state's band edges by PBEsol's or r²SCAN's harmonic phonons, corrected for long polar waves. Thermal expansion comes from a learned potential, which relaxes the crystal itself, and its effect from the ground state's method. Anharmonicity, spin–orbit coupling and excitons are omitted. PBE's zero-point shifts mostly lie within 25% of measured ones (Miglio and others, 2020), and slopes are usually too gentle. A run that names no functional takes r²SCAN where the tool allows that for the crystal, and otherwise PBEsol. In our tests on 15 crystals, r²SCAN's zero-point shifts were 40% over measured ones at the median. PBEsol's shifts are ABINIT's or Quantum ESPRESSO 7.5's, with our own pseudopotentials. r²SCAN's are VASP's, from displaced supercells. Our scripts join the sums and work out α, the expansion, supercells' force constants and, outside ABINIT, the longest waves."}, "caution": "Some of these results are doubtful; see the notes after them.", "structure": {"cell": {"a": 6.776}, "sites": [["Zr", "12a", 0.375, 0, 0.25], ["N", "16c", 0.0647, 0.0647, 0.0647]], "relaxed_in": "r²SCAN", "starting_structure": "a measured one from the Crystallography Open Database"}, "values": {"zero-point_shift_of_the_gap_with_r²SCAN's_phonons_in_meV": -77, "shift_of_the_gap_at_300_K_from_the_static_crystal's_with_r²SCAN's_phonons_in_meV": -55, "change_of_the_gap_with_temperature_near_300_K_with_r²SCAN's_phonons_in_meV/K": 0.077, "change_of_the_gap_with_temperature_near_300_K_at_a_fixed_lattice_with_r²SCAN's_phonons_in_meV/K": 0.05, "zero-point_shift_of_the_gap_at_a_fixed_lattice_with_r²SCAN's_phonons_in_meV": -83, "shift_of_the_gap_at_300_K_at_a_fixed_lattice_with_r²SCAN's_phonons_in_meV": -65, "band_gap_at_300_K_with_r²SCAN's_phonons_in_eV": 0.95, "Fröhlich_coupling_α_of_the_more_strongly_coupled_carrier_with_r²SCAN's_phonons": 0.7}, "notes_on_the_results": {"notes": ["The gap with temperature, by the non-adiabatic theory of Allen, Heine and Cardona in VASP, with r²SCAN's electrons and harmonic phonons in the ground state's own cell. Relaxed again in this calculation, the atoms move by up to 0.01 Å. Between the ground state's band edges this calculation has a gap of 1.00 eV.", "At a fixed lattice, zero-point motion moves the valence edge (at Γ) by +46 meV and the conduction edge (at Γ) by −37, and so the gap by −83. At 300 K these are +29, −37 and −65 meV.", "For comparison, the long-range field of polar phonons alone would bind a hole by 56 meV (α = 0.74, with ⟨√m⟩² = 0.7 electron masses), and an electron by 43 meV (α = 0.57, with ⟨√m⟩² = 0.42 electron masses). That is Fröhlich's αħω, with ε∞ = 11.2, ε₀ = 42.8 and a mean polar phonon of 76 meV. The Born charges and ε∞ are by perturbation theory in our DFT code, with r²SCAN.", "The phonons' mean energy is 46 meV. The atoms' root mean square displacements along one axis at 0 and 300 K are, in pm: N 5.2 and 6.4; Zr 3.2 and 5.7.", "The thermal expansion is by the quasi-harmonic approximation to first order, in the learned potential PET-OMAD, on a structure that the potential relaxed and DFT didn't. Put on the ground state's own cell, it changes the volume by +0.73% at 0 K and +1.14% at 300 K. In r²SCAN that moves the gap by +6 and +10 meV, with a slope of +0.027 meV/K near 300 K. A second learned potential, PET-MAD, gives its own expansion, likewise of a structure that it relaxed, by which the gap in r²SCAN moves by +8 and +18 meV, with a slope of +0.072 meV/K. Such potentials' expansions are typically 10 to 20% off measurement.", "In all, the gap lies −77 meV from the static crystal's at 0 K, and −55 meV at 300 K. Near 300 K it changes by +0.077 meV/K: +0.050 by vibrations and +0.027 by expansion. With r²SCAN's static gap of 1.01 eV, that leaves 0.95 eV at 300 K.", "The phonons were calculated in one supercell, of 56 atoms and with one wave vector for its electrons, and interpolated to a mesh of 12×12×12, with a correction for longer polar waves. Halving that mesh moves the shifts at 0 and 300 K by 15 and 12 meV, and the slope by 0.03 meV/K. The interpolation has the atoms' dipoles but not their quadrupoles, which overstates the piezoelectric coupling to sound, and can steepen the gap's fall by a few hundredths of a meV/K."], "on_the_method": {"caveats": ["A second learned potential, PET-MAD, gives its own expansion, likewise of a structure that it relaxed, by which the gap in r²SCAN moves by +8 and +18 meV, with a slope of +0.072 meV/K. Such potentials' expansions are typically 10 to 20% off measurement."]}}, "run_times": {"this_calculation": ["Our DFT code, r²SCAN single point, 8 runs (14 atoms): from 6 s to 7 s (both of those: 7×7×7 k-mesh) on 4 vCPUs (AMD EPYC), summing to 53 s.", "Our DFT code, r²SCAN DFPT permittivity and Born charges with their ground state (14 atoms, 6×6×6 k-mesh, further k-points of its own for the field's response): 17 s on 16 vCPUs (AMD EPYC).", "The learned potential PET-OMAD, relaxation, and quasi-harmonic phonons in supercells (14-atom unit cell): 2.1 min on 4 vCPUs (AMD EPYC).", "Our DFT code, r²SCAN single point with band energies, 7 runs (14 atoms, 4×4×4 k-mesh, bands at 22 k-points): 6 to 7 s each on 4 vCPUs (AMD EPYC), summing to 43 s.", "The learned potential PET-MAD, relaxation, and quasi-harmonic phonons in supercells (14-atom unit cell): 3.0 min on 4 vCPUs (AMD EPYC)."]}}